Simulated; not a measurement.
{"material": "amorphous SiO₂/largely crystalline HfO₂ with an oxide layer of 50% Sm and 50% Ti", "family": "dipole layers between amorphous silica and largely crystalline hafnia", "design": {"dopant": "Ti", "codopant": "Sm", "share": 50}, "added_cations_1e14_per_cm2": {"Sm": 3.63, "Ti": 3.63}, "method": "Learned potentials made this structure. NEP89 quenched the two films, and PET-MAD relaxed them, and then, with every mass set to 25 u, melted the middle of the stack at 5000 K, held it at 3200 K for 4.5 ps, cooled it to 1400 K in 9 ps and then to 100 K, and relaxed it. r²SCAN in our DFT code at 500 eV (PAW, Γ point, dipole correction) then relaxed it for up to 12 steps, towards 0.12 eV/Å. Atoms tagged 0 stayed where the potentials put them, and those tagged 2 moved as one body. The undoped stacks' and crystalline oxides' values were calculated beforehand in our DFT code, with the same PAW files. A threshold shift is the vacuum step of a blank, which is the same stack with a layer of HfO₂, less this stack's. The learned potential is poor for open 4f shells, so it melted Y in place of Sm, and only the DFT relaxation tells the two apart. There Sm is trivalent, with its 4f electrons held in the core, so their levels are left out of the gap.", "check_against_measurements": "This method missed its check: for six elements, differences between mean shifts were 0.32 V off, where 0.25 was allowed and predicting no change gives 0.44. That supports a large change's direction, and not its size. The other quantities are unchecked. No measured shift was compared for Sm. Measured with Ti alone, in other stacks: about +0.25 V for 1 nm of its oxide (Maeng et al., Applied Physics Letters 96, 082905, 2010).", "limits": "There is no silicon channel, gate metal or fixed charge, and the layer was put at the interface by hand. The potentials have no explicit long-range electrostatics. PET-MAD's energies favour large dipoles more than r²SCAN's do, so it probably exaggerates differences between layers. The slab's free faces can set its gap. The melt's height is fixed by an assumed volume for each oxide, which the added thickness mostly repeats.", "note": "This is one small glass. Its step scatters from glass to glass by 0.6 to 1.2 V, depending on the layer, so only the mean of many is a prediction. A state's shares are as our DFT code divides it among the atoms, and another division would give other shares.", "caution": "Some of these results are doubtful; see the notes after them.", "zero_of_the_shifts": "The blank only adds HfO₂ to HfO₂, which should shift nothing, yet its vacuum step lies 0.26 ± 0.05 V from that of the stack with no layer, for an unknown cause. So the zero of these shifts is unsure by about that much, and those from the blank were mostly more negative than the measured ones. This layer's mean shift is negative from the blank and positive from the stack with no layer, so the calculation doesn't show which way it moves a threshold.", "threshold_shift_of_all_cells_V": {"mean": -0.202, "standard_error": 0.065, "cells": 126, "mean_from_the_stack_with_no_layer": 0.062}, "r2SCAN": {"vacuum_step_hafnia_less_silica_eV": 0.172, "slab_gap_eV": 3.319, "highest_filled_state_shares": {"Si": 0.0, "O": 0.95, "Hf": 0.04, "Sm": 0.0, "Ti": 0.0}, "lowest_empty_state_shares": {"Si": 0.0, "O": 0.2, "Hf": 0.03, "Sm": 0.0, "Ti": 0.77}, "threshold_shift_V": -2.147, "largest_force_left_eV_per_angstrom": 0.096, "dopants": {"Sm": {"effective_coordination_number": 5.05, "oxygen_bond_angstrom": 2.297, "share_of_its_oxygens_on_Si": 0.44, "share_of_its_oxygens_on_Hf": 0.44}, "Ti": {"effective_coordination_number": 4.34, "oxygen_bond_angstrom": 1.868, "share_of_its_oxygens_on_Si": 0.14, "share_of_its_oxygens_on_Hf": 0.64}}, "Si_O_Si_bridges": 43, "oxygens_on_one_Si": 10, "O_O_bonds": 0}, "structure_from_the_learned_potentials": {"cell_angstrom": [10.5, 10.5, 29.0], "elements": "Si Si O O O Si O Si Si O O Si O O Si O O O O O O Si O O Si Si Si Si O O O Si O O O O Si O Si O O O O O Si O O O Si O O Si O Si O O Si O O O Si O Si O O O O O Si O Si O O O O Hf O Hf O Hf O O Hf O Hf Hf O O Hf O O O Hf O Hf O Hf O O O Hf O Hf O Hf Hf O Hf O O O O O O O O O O O O Hf O O O O Hf Hf O O Hf O O O Hf Hf Hf O Hf O O Hf O O O Sm O O O O O O O O O O Sm O O Ti Ti Ti Ti O Sm Sm O", "tags": "0110110001000111101101101011110110011101111111001001001110100000110001002121111122221222211212122111112211122121112121212212121212222122211122111111111111111111111111", "positions_angstrom": [[5.265, 9.789, 6.116], [7.475, 5.817, 9.163], [0.281, 4.403, 18.078], [4.364, 3.748, 6.52], [8.554, 5.314, 10.246], [0.793, 4.264, 16.52], [2.082, 4.79, 7.171], [4.171, 7.804, 8.129], [0.012, 1.104, 6.842], [3.386, 9.575, 11.884], [4.382, 6.175, 7.848], [0.307, 8.926, 5.851], [2.952, 1.602, 7.325], [5.983, 5.607, 16.075], [6.614, 1.89, 12.146], [9.769, 5.718, 13.294], [7.672, 6.849, 12.263], [5.263, 8.869, 7.493], [0.089, 3.932, 11.215], [7.961, 1.533, 12.985], [6.665, 4.502, 8.641], [2.821, 9.4, 10.385], [1.813, 2.91, 9.137], [0.81, 10.486, 5.954], [9.569, 1.512, 13.376], [8.231, 9.89, 6.088], [0.013, 7.922, 10.702], [6.221, 6.943, 11.626], [4.299, 4.371, 14.868], [0.039, 10.152, 17.982], [0.596, 0.721, 8.34], [8.987, 7.152, 13.146], [1.575, 2.905, 16.052], [3.448, 6.298, 5.48], [4.139, 8.991, 5.189], [6.908, 2.44, 10.615], [4.895, 9.697, 12.577], [5.253, 5.773, 12.238], [2.056, 1.378, 8.658], [1.303, 8.908, 10.574], [9.352, 8.336, 9.654], [10.497, 0.976, 12.161], [6.414, 6.77, 9.986], [3.195, 3.877, 12.507], [10.139, 5.005, 10.179], [5.661, 0.563, 12.112], [1.498, 8.148, 5.06], [10.365, 4.466, 8.647], [9.339, 4.44, 14.188], [6.758, 9.815, 5.429], [2.825, 8.132, 7.27], [5.992, 3.323, 9.571], [8.307, 6.558, 7.94], [2.994, 7.885, 5.663], [3.778, 8.344, 9.612], [2.755, 0.464, 9.799], [4.69, 4.246, 12.091], [8.932, 0.849, 6.479], [9.978, 8.123, 12.224], [9.318, 9.075, 5.162], [3.603, 5.219, 6.74], [0.397, 2.699, 6.732], [4.455, 2.186, 7.127], [5.073, 0.924, 6.29], [4.814, 3.95, 10.482], [0.462, 6.413, 10.365], [5.297, 2.321, 8.526], [10.45, 8.149, 7.269], [1.056, 3.74, 7.841], [3.59, 7.2, 15.593], [9.045, 8.014, 8.099], [8.076, 9.159, 7.521], [2.15, 5.752, 23.88], [2.362, 0.232, 15.553], [9.146, 5.751, 23.877], [9.809, 8.349, 18.601], [8.032, 8.47, 17.841], [3.992, 4.22, 19.397], [9.949, 4.684, 15.68], [7.646, 0.958, 19.9], [9.139, 2.942, 23.936], [2.145, 0.501, 23.886], [0.397, 1.793, 23.514], [0.401, 0.539, 21.931], [0.725, 1.033, 16.621], [9.153, 9.63, 22.417], [9.151, 0.502, 23.888], [0.396, 3.266, 22.128], [3.898, 7.041, 23.513], [2.502, 1.329, 13.065], [4.101, 8.804, 19.179], [5.648, 8.191, 23.94], [7.392, 5.927, 19.827], [5.644, 0.501, 23.873], [3.969, 9.237, 15.981], [7.406, 0.534, 21.93], [2.149, 4.379, 22.409], [9.235, 6.946, 19.931], [5.708, 8.443, 16.59], [4.425, 2.21, 19.383], [8.71, 3.439, 18.174], [5.769, 10.309, 20.21], [9.144, 4.376, 22.411], [7.384, 5.788, 21.93], [0.311, 5.498, 19.846], [3.692, 0.346, 19.574], [1.882, 1.312, 18.548], [5.641, 4.381, 22.413], [2.15, 2.943, 23.937], [10.314, 7.332, 16.913], [2.148, 8.193, 23.939], [2.035, 9.906, 20.327], [2.114, 4.493, 20.244], [7.03, 2.7, 19.126], [7.403, 8.512, 22.128], [2.333, 8.48, 17.233], [5.643, 5.749, 23.891], [4.502, 0.184, 17.578], [3.886, 0.532, 21.925], [9.729, 2.237, 16.978], [5.649, 9.623, 22.41], [5.641, 2.941, 23.937], [10.169, 0.65, 14.664], [3.899, 8.508, 22.12], [7.072, 0.428, 18.06], [3.893, 1.792, 23.506], [5.671, 2.022, 17.587], [3.895, 3.256, 22.112], [5.686, 4.709, 20.27], [7.397, 7.041, 23.515], [0.401, 8.512, 22.118], [0.403, 5.789, 21.926], [7.391, 3.261, 22.118], [0.425, 0.631, 19.765], [0.401, 7.045, 23.508], [2.15, 9.629, 22.411], [3.902, 5.785, 21.929], [6.121, 9.103, 18.425], [9.187, 9.868, 20.2], [5.343, 2.08, 15.529], [7.394, 1.795, 23.509], [9.153, 8.191, 23.94], [9.428, 1.956, 19.639], [6.322, 7.462, 19.516], [1.621, 2.6, 11.605], [1.902, 5.421, 16.199], [8.011, 5.383, 17.987], [8.566, 7.756, 14.536], [9.103, 4.45, 20.26], [1.173, 7.29, 19.392], [4.439, 3.821, 17.466], [7.728, 4.385, 14.304], [4.582, 9.683, 14.14], [1.27, 8.129, 14.496], [5.741, 3.136, 12.843], [3.33, 2.362, 14.699], [3.673, 6.06, 18.299], [5.652, 8.41, 11.973], [1.434, 7.295, 15.985], [2.868, 7.612, 18.775], [4.141, 5.555, 16.251], [6.227, 3.846, 15.254], [7.184, 3.206, 16.684], [7.732, 6.972, 16.324], [1.325, 10.082, 13.482], [9.993, 3.065, 13.66]]}, "structure_after_r2SCAN": {"cell_angstrom": [10.5, 10.5, 29.0], "elements": "Si Si O O O Si O Si Si O O Si O O Si O O O O O O Si O O Si Si Si Si O O O Si O O O O Si O Si O O O O O Si O O O Si O O Si O Si O O Si O O O Si O Si O O O O O Si O Si O O O O Hf O Hf O Hf O O Hf O Hf Hf O O Hf O O O Hf O Hf O Hf O O O Hf O Hf O Hf Hf O Hf O O O O O O O O O O O O Hf O O O O Hf Hf O O Hf O O O Hf Hf Hf O Hf O O Hf O O O Sm O O O O O O O O O O Sm O O Ti Ti Ti Ti O Sm Sm O", "tags": "0110110001000111101101101011110110011101111111001001001110100000110001002121111122221222211212122111112211122121112121212212121212222122211122111111111111111111111111", "positions_angstrom": [[5.265, 9.789, 6.116], [7.494, 5.813, 9.172], [0.498, 4.805, 18.212], [4.364, 3.748, 6.52], [8.568, 5.294, 10.249], [0.976, 4.58, 16.653], [2.082, 4.79, 7.171], [4.171, 7.804, 8.129], [0.012, 1.104, 6.842], [3.497, 9.67, 11.858], [4.382, 6.175, 7.848], [0.307, 8.926, 5.851], [2.952, 1.602, 7.325], [6.19, 5.968, 16.29], [6.75, 1.976, 12.171], [9.912, 5.936, 13.317], [7.858, 7.05, 12.198], [5.263, 8.869, 7.493], [0.189, 4.044, 11.243], [8.126, 1.706, 12.992], [6.665, 4.502, 8.641], [2.911, 9.442, 10.379], [1.834, 2.921, 9.104], [0.81, 10.486, 5.954], [9.724, 1.757, 13.469], [8.231, 9.89, 6.088], [0.09, 7.999, 10.643], [6.379, 7.062, 11.623], [4.57, 4.716, 15.009], [0.265, 10.531, 18.139], [0.596, 0.721, 8.34], [9.148, 7.366, 13.126], [1.774, 3.239, 16.156], [3.448, 6.298, 5.48], [4.139, 8.991, 5.189], [6.965, 2.481, 10.603], [4.99, 9.8, 12.608], [5.49, 5.837, 12.22], [2.056, 1.378, 8.658], [1.397, 8.941, 10.443], [9.38, 8.392, 9.635], [10.7, 1.239, 12.277], [6.494, 6.838, 9.979], [3.374, 4.142, 12.675], [10.167, 5.045, 10.178], [5.834, 0.622, 12.147], [1.498, 8.148, 5.06], [10.365, 4.466, 8.647], [9.499, 4.718, 14.296], [6.758, 9.815, 5.429], [2.825, 8.132, 7.27], [5.999, 3.324, 9.581], [8.307, 6.558, 7.94], [2.994, 7.885, 5.663], [3.845, 8.357, 9.614], [2.819, 0.494, 9.77], [4.857, 4.349, 12.128], [8.932, 0.849, 6.479], [10.159, 8.273, 12.175], [9.318, 9.075, 5.162], [3.603, 5.219, 6.74], [0.397, 2.699, 6.732], [4.455, 2.186, 7.127], [5.073, 0.924, 6.29], [4.82, 3.943, 10.52], [0.469, 6.474, 10.28], [5.297, 2.321, 8.526], [10.45, 8.149, 7.269], [1.056, 3.74, 7.841], [3.807, 7.526, 15.778], [9.045, 8.014, 8.099], [8.076, 9.159, 7.521], [2.399, 6.171, 24.047], [2.547, 0.546, 15.678], [9.395, 6.171, 24.044], [10.03, 8.739, 18.768], [8.274, 8.89, 17.974], [4.229, 4.601, 19.558], [10.177, 5.032, 15.747], [7.886, 1.323, 20.072], [9.388, 3.361, 24.103], [2.394, 0.92, 24.053], [0.646, 2.212, 23.681], [0.65, 0.959, 22.097], [0.927, 1.385, 16.772], [9.401, 10.05, 22.584], [9.4, 0.922, 24.055], [0.645, 3.685, 22.295], [4.147, 7.461, 23.679], [2.832, 1.498, 13.078], [4.327, 9.17, 19.328], [5.896, 8.61, 24.106], [7.622, 6.32, 19.993], [5.892, 0.92, 24.04], [4.166, 9.556, 16.11], [7.654, 0.953, 22.097], [2.398, 4.798, 22.576], [9.471, 7.33, 20.08], [5.933, 8.845, 16.691], [4.621, 2.586, 19.528], [8.946, 3.808, 18.388], [6.008, 10.686, 20.359], [9.392, 4.796, 22.577], [7.633, 6.207, 22.097], [0.559, 5.888, 20.01], [3.954, 0.712, 19.757], [2.071, 1.705, 18.654], [5.89, 4.8, 22.58], [2.399, 3.363, 24.104], [10.524, 7.695, 17.072], [2.397, 8.613, 24.105], [2.282, 10.336, 20.491], [2.36, 4.895, 20.403], [7.249, 3.054, 19.326], [7.651, 8.931, 22.294], [2.55, 8.85, 17.36], [5.892, 6.168, 24.058], [4.727, 0.538, 17.728], [4.135, 0.951, 22.092], [9.988, 2.656, 17.14], [5.897, 10.042, 22.576], [5.889, 3.361, 24.104], [10.318, 0.945, 14.786], [4.148, 8.927, 22.286], [7.309, 0.804, 18.221], [4.142, 2.211, 23.673], [5.905, 2.366, 17.768], [4.144, 3.675, 22.278], [5.918, 5.102, 20.418], [7.646, 7.46, 23.681], [0.65, 8.931, 22.284], [0.651, 6.208, 22.092], [7.639, 3.681, 22.285], [0.67, 1.031, 19.916], [0.65, 7.464, 23.675], [2.398, 10.049, 22.578], [4.151, 6.204, 22.095], [6.351, 9.482, 18.537], [9.441, 10.256, 20.359], [5.612, 2.422, 15.712], [7.642, 2.214, 23.675], [9.402, 8.611, 24.107], [9.659, 2.338, 19.818], [6.571, 7.856, 19.642], [1.893, 2.786, 11.599], [2.113, 5.727, 16.352], [8.243, 5.731, 18.169], [8.741, 8.056, 14.474], [9.354, 4.842, 20.422], [1.406, 7.685, 19.538], [4.69, 4.19, 17.616], [7.886, 4.718, 14.456], [4.637, 9.838, 14.166], [1.446, 8.29, 14.616], [5.859, 3.21, 12.842], [3.57, 2.662, 14.783], [3.886, 6.422, 18.448], [5.727, 8.483, 12.022], [1.65, 7.585, 16.158], [3.097, 7.983, 18.904], [4.352, 5.869, 16.417], [6.447, 4.209, 15.504], [7.428, 3.568, 16.894], [8.02, 7.336, 16.426], [1.532, 10.305, 13.621], [10.075, 3.319, 13.768]]}, "notes_on_the_results": {"known_limit": "Where our DFT code holds a lanthanide's 4f shell in the core, it uses pslibrary's PAW files with an added f projector. That projector was set by agreement with VASP, so a repeat in VASP isn't wholly independent. "}, "run_times": ["melt and quench of 2 cells with the learned potential PET-MAD, 64 runs (166 atoms): 2,433 to 7,972 s each on 4 vCPUs (AMD EPYC, Intel Xeon).", "r²SCAN relaxation in our DFT code, 128 runs (166 atoms): 126 to 1,040 s each on 16 vCPUs (AMD EPYC, Intel Xeon).", "HSE06 single point in our DFT code, 4 runs (166 atoms): 474 to 921 s each on 16 vCPUs (AMD EPYC)."]}